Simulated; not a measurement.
{"formula": "Na4NpTa3N8", "space_group": "R-3m", "property": "electric field gradients and quadrupole couplings", "method": {"name": "r²SCAN", "program": "dft", "known_error": "In our tests on 74 crystals, none a known magnet or with a U, 83 quadrupole couplings lay typically 10% from the measured ones, but small ones can be far off, and in four salts with nearly degenerate d orbitals Fe's Mössbauer splittings were mostly 1.6 to 3 times too large."}, "notes": ["The gradients are for atoms at rest. Vzz is the tensor's principal value of largest size. A coupling is the size of eQVzz/h, for the isotope's tabulated quadrupole moment Q (Stone, IAEA, INDC(NDS)-0833, 2021). A site's number counts its element's sites in the structure's order.", "Spin–orbit coupling is left out, which can move the gradients at and beside Np and Ta. In our tests it moved some heavy elements' by next to nothing, and Bi's in Bi₂Se₃ by over half.", "The gradients are those of the magnetic state, whose order, uneven filling of the orbitals or slight distortion can give a site a gradient or an asymmetry that the structure's symmetry forbids. Where it makes a site's atoms differ, the largest is given. An NQR line leaves out the hyperfine field of that order, which would split it.", "The remaining notes are on the crystal's structure and ground state.", "A partly filled 5f shell has several states in r²SCAN, and a calculation can end in one that is up to 0.1 eV per atom above the lowest, with another gap and another ranking of the magnetic orders. In our tests, r²SCAN's volumes for metals with moments on uranium, plutonium or americium ran from 6% too small to 15% too large.", "The ground state's moments on neptunium are the spins alone, without the orbital moments that spin–orbit coupling brings. The real moments on neptunium, and their order, may be quite different, and in many such metals they vanish.", "r²SCAN can give a metal moments that are too large, or that the real one lacks, and can choose the wrong order."], "caution": "Some of these results are doubtful; see the notes after them.", "structure": {"cell": {"a": 6.401, "c": 16.92}, "sites": [["Na", "3a", 0, 0, 0], ["Na", "9e", 0.5, 0, 0], ["Np", "3b", 0, 0, 0.5], ["Ta", "9d", 0.5, 0, 0.5], ["N", "6c", 0, 0, 0.2311], ["N", "18h", 0.1611, 0.8389, 0.1029]], "relaxed_in": "r²SCAN", "starting_structure": "a calculated one from the Alexandria database"}, "values": {"sites": {"Na1": {"Vzz_1e21_V_per_m2": -1.09, "asymmetry": 0.0, "Vzz_axis": "along c", "isotope": "23Na", "quadrupole_coupling_size_MHz": 2.75, "highest_NQR_line_MHz": 1.38}, "Na2": {"Vzz_1e21_V_per_m2": -0.87, "asymmetry": 0.17, "Vzz_axis": "at 34° to its shortest bond (to N)", "isotope": "23Na", "quadrupole_coupling_size_MHz": 2.2, "highest_NQR_line_MHz": 1.1}, "Np": {"Vzz_1e21_V_per_m2": null}, "Ta": {"Vzz_1e21_V_per_m2": 15.9, "asymmetry": 0.29, "isotope": "181Ta", "quadrupole_coupling_size_MHz": 1221, "highest_NQR_line_MHz": 259}, "N1": {"Vzz_1e21_V_per_m2": 0.15, "asymmetry": 0.01, "isotope": "14N", "quadrupole_coupling_size_MHz": 0.076, "highest_NQR_line_MHz": 0.057}, "N2": {"Vzz_1e21_V_per_m2": 1.12, "asymmetry": 0.45, "isotope": "14N", "quadrupole_coupling_size_MHz": 0.553, "highest_NQR_line_MHz": 0.478}}}, "ground_state": {"method": "r²SCAN", "program": "dft", "energy_above_hull_meV_per_atom": 27, "magnetic_order": "ferromagnetic", "kind_of_order_is_decided_in_this_method": false}, "notes_on_the_results": {"notes": ["In 10²¹ V/m², Vzz comes out as +57.0 (asymmetry 0.00) at Np. That isn't given as a value, since the f shell may be partly filled, and this calculation can't be relied on for which of its orbitals are filled.", "At Ta, N1 and N2, a coarser mesh of k-points may change the gradient by up to a quarter, or by 0.04 × 10²¹ V/m² where it is small.", "The remaining notes are on the crystal's structure and ground state.", "The magnetic order is undecided, since the lowest states are too close to rank with confidence.", "The ground state's Fermi level lies about 0.4 eV above a gap of about 0.8 eV, with 1 electron between them for every 16 atoms. DFT can miss strong correlation in the 5f bands of neptunium, so the real states at the Fermi level may be quite different."]}, "run_times": {"this_property": ["r²SCAN single point with electric field gradients, 2 runs (16 atoms, spin-polarised): 29 s (8×8×8 k-mesh) and 1.9 min (945 k-points) on 16 vCPUs (AMD EPYC)."]}}